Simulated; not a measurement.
{"formula": "LaSiF", "space_group": "Cmcm", "property": "electric field gradients and quadrupole couplings", "method": {"name": "r²SCAN", "program": "dft", "known_error": "In our tests on 74 crystals, 83 quadrupole couplings of various elements lay typically 10% from the measured ones, and within 25% four times in five, though small ones can be far off."}, "notes": ["The gradients are for atoms at rest. Vzz is the tensor's principal value of largest size. A coupling is the size of eQVzz/h, for the isotope's tabulated quadrupole moment Q (Stone, IAEA, INDC(NDS)-0833, 2021)."], "caution": "Some of these results are doubtful; see the notes after them.", "structure": {"cell": {"a": 4.12, "b": 14.237, "c": 3.959}, "sites": [["La", "4c", 0, 0.1373, 0.25], ["Si", "4c", 0, 0.4553, 0.25], ["F", "4c", 0, 0.7453, 0.25]], "relaxed_in": "r²SCAN", "starting_structure": "a calculated one from the Alexandria database"}, "values": {"sites": {"La": {"Vzz_1e21_V_per_m2": -2.03, "asymmetry": 0.09, "Vzz_axis": "along c", "isotope": "139La", "quadrupole_coupling_size_MHz": 10.1, "highest_NQR_line_MHz": 2.17}, "Si": {"Vzz_1e21_V_per_m2": 2.1, "asymmetry": 0.42}, "F": {"Vzz_1e21_V_per_m2": 1.15, "asymmetry": 0.15}}}, "ground_state": {"method": "r²SCAN", "program": "dft", "energy_above_hull_meV_per_atom": 0, "magnetic_order": "none"}, "notes_on_the_results": {"notes": ["At Si and F, a coarser mesh of k-points may change the gradient by up to a quarter, or by 0.04 × 10²¹ V/m² where it is small.", "The remaining notes are on the crystal's structure and ground state.", "The ground state's bands, in r²SCAN, touch or overlap only slightly, and that functional can close a real gap."]}, "run_times": {"this_property": ["r²SCAN single point with electric field gradients, 2 runs (6 atoms): 8 s (1,728 k-points) and 12 s (3,528 k-points) on 16 vCPUs (AMD EPYC)."]}}